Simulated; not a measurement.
{"material": "amorphous SiO₂/largely crystalline HfO₂ with an oxide layer of 50% La and 50% Y", "family": "dipole layers between amorphous silica and largely crystalline hafnia", "design": {"dopant": "Y", "codopant": "La", "share": 50}, "added_cations_1e14_per_cm2": {"La": 3.63, "Y": 3.63}, "method": "Learned potentials made this structure. NEP89 quenched the two films, and PET-MAD relaxed them, and then, with every mass set to 25 u, melted the middle of the stack at 5000 K, held it at 3200 K for 4.5 ps, cooled it to 1400 K in 9 ps and then to 100 K, and relaxed it. r²SCAN at 500 eV (PAW, Γ point, dipole correction) then relaxed it for up to 12 steps, towards 0.12 eV/Å. Atoms tagged 0 stayed where the potentials put them, and those tagged 2 moved as one body. The undoped stacks' and crystalline oxides' values were calculated beforehand in the DFT code, with the same PAW files. A threshold shift is the vacuum step of a blank, which is the same stack with a layer of HfO₂, less this stack's.", "check_against_measurements": "This method missed its check: for six elements, differences between mean shifts were 0.32 V off, where 0.25 was allowed and predicting no change gives 0.44. That supports a large change's direction, and not its size. The other quantities are unchecked. Measured with Y alone, in other stacks: −0.14 V for 0.1 nm of its oxide, and −0.22 V for 0.7 nm (Zheng et al., IEEE Transactions on Electron Devices, 2022).", "limits": "There is no silicon channel, gate metal or fixed charge, and the layer was put at the interface by hand. The potentials have no explicit long-range electrostatics. PET-MAD's energies favour large dipoles more than r²SCAN's do, so it probably exaggerates differences between layers. The slab's free faces can set its gap. The melt's height is fixed by an assumed volume for each oxide, which the added thickness mostly repeats.", "note": "This is one small glass. Its step scatters from glass to glass by 0.6 to 1.2 V, depending on the layer, so only the mean of many is a prediction. A state's shares are as the DFT code divides it among the atoms, and another division would give other shares.", "zero_of_the_shifts": "The blank only adds HfO₂ to HfO₂, which should shift nothing, yet its vacuum step lies 0.26 ± 0.05 V from that of the stack with no layer, for an unknown cause. So the zero of these shifts is unsure by about that much, and those from the blank were mostly more negative than the measured ones.", "threshold_shift_of_all_cells_V": {"mean": -0.47, "standard_error": 0.073, "cells": 127, "mean_from_the_stack_with_no_layer": -0.209}, "r2SCAN": {"vacuum_step_hafnia_less_silica_eV": -2.182, "slab_gap_eV": 3.8, "highest_filled_state_shares": {"Si": 0.03, "O": 0.95, "Hf": 0.0, "Y": 0.0, "La": 0.02}, "lowest_empty_state_shares": {"Si": 0.0, "O": 0.4, "Hf": 0.55, "Y": 0.01, "La": 0.03}, "threshold_shift_V": 0.161, "largest_force_left_eV_per_angstrom": 0.118, "dopants": {"La": {"effective_coordination_number": 4.85, "oxygen_bond_angstrom": 2.39, "share_of_its_oxygens_on_Si": 0.65, "share_of_its_oxygens_on_Hf": 0.45}, "Y": {"effective_coordination_number": 5.57, "oxygen_bond_angstrom": 2.277, "share_of_its_oxygens_on_Si": 0.36, "share_of_its_oxygens_on_Hf": 0.82}}, "Si_O_Si_bridges": 40, "oxygens_on_one_Si": 16, "O_O_bonds": 0}, "structure_from_the_learned_potentials": {"cell_angstrom": [10.5, 10.5, 29.0], "elements": "Si O O Si O O Si O O O O O O O O O O O Si Si O Si O O O O Si Si O O Si O O Si Si O Si O Si Si O O O O Si Si O O O O O O O Si Si O O O Si Si Si O O Si O O O Si O O O Si O Hf Hf O Hf O O O Hf O O Hf O O O O O O Hf Hf Hf O O O O Hf O Hf Hf O O Hf Hf O O Hf O Hf Hf O Hf O Hf O Hf O O O O O Hf O O Hf O O O Hf O O O O O O O O O O O Hf O Hf Y O La O O O O O Y O La Y O La La O O Y O O", "tags": "11011001011100100110111101100100010001010000011110010010001101101000101011122212211221222112121122221112122112222112111122112212112121122122111211111111111111111111", "positions_angstrom": [[3.029, 1.914, 11.624], [3.268, 6.571, 9.652], [6.627, 9.704, 5.209], [9.024, 2.43, 11.831], [8.342, 6.235, 11.972], [6.718, 4.893, 7.403], [4.509, 2.993, 8.116], [5.893, 2.91, 8.935], [7.6, 8.615, 7.501], [9.928, 2.606, 10.456], [5.859, 6.543, 11.245], [5.668, 5.762, 17.895], [5.556, 5.339, 5.066], [1.045, 4.351, 5.726], [1.252, 9.06, 10.221], [8.348, 3.036, 8.066], [1.243, 9.675, 5.34], [7.476, 4.687, 10.0], [2.333, 3.295, 14.441], [0.204, 8.68, 6.116], [4.787, 0.222, 16.122], [5.986, 1.909, 12.404], [5.765, 2.963, 13.57], [9.174, 9.474, 9.598], [4.457, 6.346, 7.185], [7.41, 2.165, 11.582], [2.656, 9.503, 10.888], [7.862, 9.688, 6.286], [9.864, 2.401, 6.029], [9.471, 5.965, 14.25], [4.021, 10.445, 8.226], [7.293, 3.114, 5.618], [2.915, 6.08, 5.092], [0.727, 2.291, 9.505], [3.371, 5.82, 8.248], [4.822, 3.277, 6.536], [7.117, 3.914, 8.646], [6.612, 9.482, 9.879], [1.555, 5.878, 5.982], [7.313, 6.144, 10.712], [3.652, 4.265, 8.665], [3.831, 10.454, 5.105], [1.917, 5.953, 7.563], [3.85, 1.557, 8.315], [6.113, 4.17, 6.064], [0.196, 9.681, 9.14], [3.817, 9.815, 9.731], [6.949, 8.528, 13.809], [7.458, 7.231, 19.624], [1.891, 1.73, 5.958], [5.171, 9.845, 7.244], [2.767, 2.84, 12.942], [8.015, 0.734, 6.774], [0.844, 2.901, 6.463], [9.582, 5.473, 12.679], [9.223, 9.119, 5.608], [2.683, 10.059, 7.39], [0.941, 3.118, 8.076], [7.789, 8.723, 9.124], [6.798, 5.372, 16.729], [2.395, 0.167, 5.903], [5.966, 0.392, 13.07], [4.643, 1.96, 11.384], [8.362, 2.306, 6.595], [0.586, 0.749, 9.04], [4.749, 7.971, 5.186], [0.517, 7.113, 5.725], [4.431, 6.442, 5.571], [7.879, 7.182, 9.602], [0.293, 8.938, 7.723], [2.075, 2.543, 10.439], [5.069, 9.499, 5.645], [1.303, 2.22, 15.124], [6.393, 2.418, 19.739], [9.443, 0.462, 18.365], [3.761, 9.14, 22.115], [4.878, 7.391, 22.404], [6.244, 0.388, 23.876], [0.333, 9.267, 18.171], [3.76, 5.645, 22.115], [4.876, 0.39, 22.401], [2.533, 1.396, 17.756], [7.634, 3.989, 17.009], [7.542, 9.134, 23.504], [3.761, 2.142, 22.113], [2.362, 7.272, 19.438], [9.012, 5.637, 22.116], [6.288, 2.134, 21.918], [8.686, 0.384, 23.926], [10.42, 7.451, 20.282], [1.127, 5.548, 19.651], [2.293, 9.138, 23.508], [1.852, 3.271, 17.204], [3.437, 3.892, 23.928], [7.587, 4.226, 19.663], [10.137, 8.101, 15.602], [8.686, 3.883, 23.925], [4.876, 3.893, 22.401], [8.691, 7.386, 23.932], [7.538, 2.133, 23.502], [6.446, 10.244, 15.073], [7.636, 9.114, 16.208], [2.315, 7.826, 16.275], [2.291, 2.14, 23.504], [8.28, 7.637, 14.994], [0.995, 3.891, 23.877], [9.013, 9.134, 22.115], [1.358, 8.959, 19.888], [2.162, 3.642, 19.361], [10.13, 7.386, 22.407], [10.126, 3.885, 22.402], [1.042, 9.129, 21.924], [7.541, 5.635, 23.504], [0.02, 0.352, 20.248], [6.266, 8.948, 19.767], [3.442, 7.393, 23.934], [1.581, 1.769, 19.882], [8.016, 9.664, 18.982], [8.179, 1.95, 18.854], [3.21, 8.357, 11.883], [6.289, 9.132, 21.92], [6.249, 7.386, 23.878], [4.305, 0.481, 18.102], [0.212, 2.205, 18.436], [6.245, 3.889, 23.876], [2.29, 5.641, 23.507], [2.697, 0.052, 19.815], [1.038, 2.134, 21.92], [5.102, 3.912, 20.311], [9.236, 3.787, 18.474], [6.289, 5.636, 21.919], [10.486, 3.933, 16.648], [1.039, 5.634, 21.922], [10.25, 4.067, 20.277], [10.139, 5.77, 18.302], [3.437, 0.392, 23.926], [9.01, 2.133, 22.112], [9.221, 3.862, 12.684], [0.999, 7.385, 23.883], [0.995, 0.39, 23.877], [5.483, 0.458, 20.055], [6.205, 5.658, 19.878], [5.021, 7.33, 20.323], [10.127, 0.385, 22.402], [3.692, 7.042, 17.712], [5.962, 5.148, 15.41], [1.173, 9.796, 15.862], [7.909, 6.557, 16.674], [9.856, 0.567, 16.436], [4.886, 9.002, 18.278], [1.811, 4.827, 14.361], [2.203, 5.307, 17.515], [0.779, 6.085, 15.856], [9.574, 1.392, 12.918], [2.66, 6.028, 11.661], [5.632, 2.961, 15.679], [5.358, 2.182, 18.046], [5.671, 8.81, 11.743], [9.376, 2.447, 14.969], [3.408, 3.3, 15.71], [7.29, 1.448, 15.417], [9.069, 7.726, 18.324], [0.49, 5.817, 11.985], [2.55, 0.365, 11.805]]}, "structure_after_r2SCAN": {"cell_angstrom": [10.5, 10.5, 29.0], "elements": "Si O O Si O O Si O O O O O O O O O O O Si Si O Si O O O O Si Si O O Si O O Si Si O Si O Si Si O O O O Si Si O O O O O O O Si Si O O O Si Si Si O O Si O O O Si O O O Si O Hf Hf O Hf O O O Hf O O Hf O O O O O O Hf Hf Hf O O O O Hf O Hf Hf O O Hf Hf O O Hf O Hf Hf O Hf O Hf O Hf O O O O O Hf O O Hf O O O Hf O O O O O O O O O O O Hf O Hf Y O La O O O O O Y O La Y O La La O O Y O O", "tags": "11011001011100100110111101100100010001010000011110010010001101101000101011122212211221222112121122221112122112222112111122112212112121122122111211111111111111111111", "positions_angstrom": [[3.132, 1.873, 11.424], [3.363, 6.631, 9.614], [6.627, 9.704, 5.209], [9.067, 2.437, 11.647], [8.438, 6.3, 11.894], [6.718, 4.893, 7.403], [4.509, 2.993, 8.116], [5.888, 2.935, 8.947], [7.6, 8.615, 7.501], [9.966, 2.672, 10.316], [5.777, 6.358, 11.483], [6.058, 5.885, 17.427], [5.556, 5.339, 5.066], [1.045, 4.351, 5.726], [1.229, 9.095, 10.259], [8.348, 3.036, 8.066], [1.243, 9.675, 5.34], [7.485, 4.788, 9.949], [2.671, 3.438, 14.115], [0.204, 8.68, 6.116], [5.158, 0.36, 15.751], [6.058, 1.88, 12.087], [5.78, 2.98, 13.195], [9.166, 9.39, 9.623], [4.457, 6.346, 7.185], [7.486, 2.17, 11.313], [2.66, 9.486, 10.887], [7.862, 9.688, 6.286], [9.864, 2.401, 6.029], [9.796, 5.947, 13.995], [4.021, 10.445, 8.226], [7.293, 3.114, 5.618], [2.915, 6.08, 5.092], [0.742, 2.246, 9.429], [3.371, 5.82, 8.248], [4.822, 3.277, 6.536], [7.117, 3.914, 8.646], [6.594, 9.849, 9.73], [1.555, 5.878, 5.982], [7.212, 6.138, 10.807], [3.652, 4.265, 8.665], [3.831, 10.454, 5.105], [1.917, 5.953, 7.563], [3.85, 1.557, 8.315], [6.113, 4.17, 6.064], [0.175, 9.654, 9.143], [3.801, 9.789, 9.718], [7.181, 8.62, 13.445], [7.873, 7.418, 19.093], [1.891, 1.73, 5.958], [5.171, 9.845, 7.244], [3.008, 3.0, 12.599], [8.015, 0.734, 6.774], [0.844, 2.901, 6.463], [9.74, 5.458, 12.422], [9.223, 9.119, 5.608], [2.683, 10.059, 7.39], [0.941, 3.118, 8.076], [7.696, 8.88, 9.11], [7.192, 5.5, 16.259], [2.395, 0.167, 5.903], [6.098, 0.387, 12.781], [4.715, 1.812, 11.094], [8.362, 2.306, 6.595], [0.516, 0.719, 8.976], [4.749, 7.971, 5.186], [0.517, 7.113, 5.725], [4.431, 6.442, 5.571], [7.411, 7.438, 9.836], [0.293, 8.938, 7.723], [2.118, 2.43, 10.293], [5.069, 9.499, 5.645], [1.652, 2.366, 14.79], [6.826, 2.609, 19.287], [9.877, 0.66, 17.983], [4.241, 9.333, 21.664], [5.358, 7.584, 21.953], [6.723, 0.581, 23.425], [0.726, 9.454, 17.719], [4.239, 5.838, 21.664], [5.356, 0.583, 21.95], [2.974, 1.615, 17.398], [8.065, 4.148, 16.562], [8.022, 9.327, 23.053], [4.241, 2.335, 21.662], [2.813, 7.499, 18.976], [9.491, 5.83, 21.664], [6.767, 2.327, 21.466], [9.166, 0.577, 23.475], [10.878, 7.635, 19.844], [1.546, 5.806, 19.177], [2.773, 9.331, 23.057], [2.265, 3.474, 16.852], [3.917, 4.085, 23.476], [8.009, 4.426, 19.222], [10.492, 8.235, 15.089], [9.166, 4.076, 23.474], [5.356, 4.086, 21.95], [9.171, 7.579, 23.481], [8.018, 2.326, 23.051], [6.798, 10.355, 14.698], [8.078, 9.212, 15.762], [2.696, 8.024, 15.834], [2.77, 2.334, 23.052], [8.61, 7.726, 14.486], [1.474, 4.084, 23.426], [9.492, 9.327, 21.664], [1.767, 9.142, 19.427], [2.592, 3.834, 18.966], [10.61, 7.579, 21.956], [10.606, 4.078, 21.951], [1.521, 9.322, 21.473], [8.021, 5.828, 23.053], [0.485, 0.53, 19.82], [6.7, 9.127, 19.323], [3.922, 7.586, 23.483], [2.053, 1.939, 19.44], [8.435, 9.874, 18.55], [8.614, 2.161, 18.415], [3.25, 8.351, 11.868], [6.769, 9.325, 21.469], [6.729, 7.579, 23.427], [4.72, 0.649, 17.713], [0.646, 2.387, 18.038], [6.724, 4.082, 23.425], [2.77, 5.834, 23.056], [3.149, 0.192, 19.378], [1.517, 2.327, 21.468], [5.546, 4.1, 19.863], [9.662, 3.993, 18.065], [6.768, 5.829, 21.468], [10.908, 4.13, 16.301], [1.519, 5.828, 21.471], [10.681, 4.316, 19.816], [10.546, 6.044, 17.822], [3.916, 0.585, 23.475], [9.49, 2.326, 21.661], [9.237, 3.886, 12.48], [1.479, 7.578, 23.432], [1.475, 0.583, 23.426], [5.92, 0.645, 19.627], [6.627, 5.852, 19.41], [5.47, 7.511, 19.884], [10.606, 0.578, 21.951], [4.108, 7.244, 17.232], [6.374, 5.258, 14.932], [1.502, 9.975, 15.368], [8.26, 6.716, 16.209], [10.214, 0.752, 16.053], [5.327, 9.163, 17.845], [2.184, 4.988, 14.026], [2.596, 5.525, 17.152], [1.11, 6.267, 15.503], [9.664, 1.411, 12.714], [2.904, 5.93, 11.63], [5.973, 3.091, 15.279], [5.787, 2.344, 17.613], [5.724, 8.792, 11.496], [9.681, 2.644, 14.682], [3.767, 3.474, 15.351], [7.598, 1.596, 14.985], [9.419, 7.97, 17.733], [0.619, 5.699, 11.662], [2.601, 0.37, 11.802]]}, "run_times": ["melt and quench of 2 cells with the learned potential PET-MAD, 64 runs (164 atoms): 2,555 to 6,030 s each on 4 vCPUs (AMD EPYC, Intel Xeon).", "r²SCAN relaxation, 128 runs (164 atoms): 91 to 1,056 s each on 16 vCPUs (AMD EPYC, Intel Xeon).", "HSE06 single point, 4 runs (164 atoms): 394 to 1,043 s each on 16 vCPUs (AMD EPYC, Intel Xeon)."]}